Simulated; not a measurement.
{"formula": "RbPt3AlO8", "space_group": "Cm", "property": "relaxed structure and formation energy", "method": {"name": "r²SCAN", "program": "our DFT code", "known_error": "On oxides and halides in our tests, it missed measured formation enthalpies by 0.07 eV per atom and volumes by 1% on average. Its competing phases and elements may have used any of our builds. Put on one zero, their energies agreed within 0.13 meV per atom in nine of ten, but about one magnetic run in fifty ended in another state."}, "notes": ["A learned potential took the relaxation's first steps, and DFT finished it. No distortion of lower symmetry was looked for, except any that an order of spins or orbitals brings, so the crystal may be unstable against one.", "The values with spin–orbit coupling rest on a further run, with no atom moved. All the others leave it out. In our tests on six compounds, our DFT code and VASP differed by 0.01 eV per atom on average in the coupling's effect on the formation energy.", "The hull is built from a list of measured and predicted phases of these elements, in the same method. Most of those were relaxed by a learned potential and then loosely by DFT, which in a few left the potential's cell as it was.", "In our tests the cohesive energies of 22 transition metals missed by 0.4 eV per atom on average, and a compound carries its elements' errors in proportion.", "A label such as Pt1 counts that element's sites, in the structure's order.", "The formation energy is relative to bcc Rb, fcc Pt, fcc Al and O₂ molecules.", "Our list of phases has no other structure of this formula, so none was compared.", "In our tests on compounds of Rh, Ir, Pd, Pt or Au with oxygen or a halogen, the gap in r²SCAN was typically 30 to 50% narrower than HSE06's, which may itself be too wide."], "caution": "Some of these results are doubtful; see the notes after them.", "structure": {"cell": {"a": 14.363, "b": 3.083, "c": 9.697, "beta": 133.94}, "sites": [["Rb", "2a", 0, 0, 0], ["Pt", "2a", 0.1344, 0, 0.8032], ["Pt", "2a", 0.6634, 0, 0.5027], ["Pt", "2a", 0.8497, 0, 0.1772], ["Al", "2a", 0.3357, 0, 0.485], ["O", "2a", 0.0415, 0, 0.3468], ["O", "2a", 0.2899, 0, 0.6359], ["O", "2a", 0.345, 0, 0.3026], ["O", "2a", 0.3358, 0, 0.0247], ["O", "2a", 0.6535, 0, 0.9598], ["O", "2a", 0.6151, 0, 0.6555], ["O", "2a", 0.7131, 0, 0.3558], ["O", "2a", 0.9437, 0, 0.6206]], "relaxed_in": "r²SCAN", "before_relaxation": {"source": "a guess, made by putting other elements into another crystal's structure, and relaxing or resizing it with learned potentials", "space_group": "Cm", "cell": {"a": 14.164, "b": 3.095, "c": 10.01, "beta": 134.58}, "sites": [["Rb", "2a", 0, 0, 0], ["Pt", "2a", 0.1429, 0, 0.8046], ["Pt", "2a", 0.6682, 0, 0.5043], ["Pt", "2a", 0.8474, 0, 0.1758], ["Al", "2a", 0.3365, 0, 0.4764], ["O", "2a", 0.0439, 0, 0.3558], ["O", "2a", 0.2975, 0, 0.6297], ["O", "2a", 0.337, 0, 0.2914], ["O", "2a", 0.3448, 0, 0.0405], ["O", "2a", 0.6463, 0, 0.943], ["O", "2a", 0.6673, 0, 0.7057], ["O", "2a", 0.7095, 0, 0.3512], ["O", "2a", 0.9471, 0, 0.6001]]}}, "values": {"formation_energy_eV_per_atom": -1.329, "energy_above_hull_meV_per_atom": 0, "cohesive_energy_eV_per_atom": 4.72, "band_gap_eV": 1.54, "gap_is_direct": false, "least_direct_gap_eV": 1.71, "density_g_per_cm3": 8.87, "volume_Å3_per_atom": 11.89, "magnetic_order": "none", "formation_energy_with_spin_orbit_eV_per_atom": -1.348, "band_gap_with_spin_orbit_eV": 1.56, "least_direct_gap_with_spin_orbit_eV": 1.73, "dimensions_of_bonding": 3, "is_polar": true, "nearest_neighbours_Å": {"Al–O": 1.86, "Pt–O": 1.98, "Rb–O": 2.93}, "neighbours": {"Rb": "10 O at 2.93 to 3.17 Å and 2 Rb at 3.08 Å [1 more O at 3.60 Å]", "Pt1, Pt2 and Pt3": "6 O at 1.98 to 2.09 Å [PtO₆ octahedron, angles 80 to 102°]", "Al": "6 O at 1.86 to 2.00 Å [AlO₆ octahedron, angles 76 to 107°]", "O1": "3 Pt (1 at 2.00 and 2 at 2.01 Å) and 1 Rb at 2.98 Å", "O2": "1 Al at 1.98 Å, 2 Pt at 2.02 Å and 2 Rb at 3.03 Å", "O3": "1 Al at 1.86 Å and 2 Pt at 1.99 Å", "O4 and O5": "3 Pt at 2.04 to 2.09 Å and 2 Rb at 2.93 to 2.96 Å", "O6": "3 Pt (2 at 1.99 and 1 at 2.02 Å)", "O7": "1 Pt at 1.99 Å, 2 Al at 2.00 Å and 2 Rb at 3.00 Å", "O8": "2 Al at 1.92 Å, 1 Pt at 1.98 Å and 1 Rb at 3.17 Å"}, "shortest_distances_of_other_pairs_Å": {"Pt–Al": 3.02, "Pt–Pt": 3.08, "Al–Al": 3.08, "Rb–Pt": 3.53, "Rb–Al": 3.73}, "lowest_mixture_of_other_formulas": [{"formula": "Rb2Pt3O7", "space_group": "P-1", "share_of_atoms": 0.42, "formation_energy_eV_per_atom": -0.962, "structure_is_by_analogy": true}, {"formula": "PtO2", "space_group": "Pnnm", "share_of_atoms": 0.378, "formation_energy_eV_per_atom": -0.625, "structure_is_from": "the Materials Project"}, {"formula": "RbAl11O17", "space_group": "P6_3/mmc", "share_of_atoms": 0.203, "formation_energy_eV_per_atom": -3.249, "structure_is_from": "the Materials Project"}], "energy_above_that_mixture_meV_per_atom": -31}, "notes_on_the_results": {"notes": ["The crystal's relaxation moved far from the starting structure.", "Through their 6 O, Pt1 and Pt3 each share edges with 4 Pt, and corners with 2 Pt (Pt–O–Pt 125 to 127°) and 2 Al. Through its 6 O, Pt2 shares edges with 2 Pt and 2 Al, and corners with 4 Pt (Pt–O–Pt 125 to 127°). Through its 6 O, Al shares edges with 2 Pt and 2 Al, and corners with 4 Pt. That count leaves out Rb.", "No moments survive from a start with parallel spins.", "The band gap is indirect, from the zone-boundary point k = (1, 0, 0) to a point near k = (0, 0.46, 0.5). The least direct gap lies at the zone-boundary point k = (1, 0, 0). Here k is in the reciprocal axes of the conventional cell."]}, "run_times": {"relaxation_and_ground_state": ["The learned potential PET-MAD, first guess at the structure, which DFT may not use (13 atoms): 12 s on 4 vCPUs (Intel Xeon).", "Our DFT code, r²SCAN single point, 3 runs (13 atoms): from 10 s (48 k-points) to 30 s (81 k-points, spin-polarised) on 4 vCPUs (Intel Xeon), summing to 68 s.", "Our DFT code, r²SCAN relaxation (13 atoms, 81 k-points, 11 steps): 15 s on 16 vCPUs (AMD EPYC).", "Our DFT code, r²SCAN single point with band energies (13 atoms, 81 k-points, bands at 124 k-points): 12 s on 16 vCPUs (Intel Xeon).", "Our DFT code, r²SCAN single point with band energies, 2 runs (13 atoms, 81 k-points): 14 s (bands at 20 k-points) and 15 s (bands at 15 k-points) on 4 vCPUs (Intel Xeon).", "Our DFT code, r²SCAN+SOC single point with band energies (13 atoms, 48 k-points, bands at 14 k-points): 6 s on 16 vCPUs (AMD EPYC).", "Together these used 16 vCPU-minutes."]}}